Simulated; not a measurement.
{"formula": "RuSe2", "space_group": "Pa-3", "property": "the gap and the moments in a hybrid functional", "method": {"name": "a hybrid functional, starting from the crystal as relaxed in r²SCAN", "program": "dft", "settings": {"hybrid": "PBE0"}, "run_in": "PBE0", "as_run": ["The DFT code calculated the crystal as relaxed in r²SCAN, with no atom moved, in PBE0, which has 25% exact exchange at every range, with the rest of exchange and correlation from PBE."], "in_general": "Bands and any moments are made self-consistent in the hybrid from the ground state's magnetic order, with atoms held and without spin–orbit coupling. The less a crystal screens, the more exact exchange it needs. In our tests against 125 nonmagnetic solids' measured gaps, HSE06 was mostly nearer where PBE0 gave under 5 eV, which averaged 0.5 too wide. PBE0 was nearer above. Beyond 6.5 eV both fell short. The DFT code gives the levels and the moments, and our own scripts find the band edges among them."}, "notes": ["The DFT code calculated the crystal as relaxed in r²SCAN, with no atom moved, in PBE0, which has 25% exact exchange at every range, with the rest of exchange and correlation from PBE."], "values": {"band_gap_by_PBE0_in_eV": 1.94}, "structure": {"cell": {"a": 5.971}, "sites": [["Ru", "4a", 0, 0, 0], ["Se", "8c", 0.3803, 0.3803, 0.3803]], "relaxed_in": "r²SCAN", "starting_structure": "a measured one from the Crystallography Open Database"}, "notes_on_the_results": {"notes": ["Band gap (PBE0): 1.94 eV, indirect, from a point near k = (0.4, 0, 0) to Γ. The least direct gap is 2.08 eV, at Γ. r²SCAN's own gap is 0.50 eV, and its least direct gap is 0.81 eV. Here k is in the reciprocal axes of the conventional cell."]}, "run_times": {"this_calculation": ["PBE0 single point (12 atoms, 5×5×5 k-mesh): 22 s on 16 vCPUs (AMD EPYC).", "PBE0 single point with band energies (12 atoms, 5×5×5 k-mesh, bands at 2 k-points): 49 s on 16 vCPUs (AMD EPYC).", "Together these used 19 vCPU-minutes."]}}